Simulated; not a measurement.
{"material": "amorphous SiO₂/largely crystalline HfO₂ with an oxide layer of 50% C and 50% Ta", "family": "dipole layers between amorphous silica and largely crystalline hafnia", "design": {"dopant": "Ta", "codopant": "C", "share": 50}, "added_cations_1e14_per_cm2": {"C": 3.63, "Ta": 3.63}, "method": "Learned potentials made this structure. NEP89 quenched the two films, and PET-MAD relaxed them, and then, with every mass set to 25 u, melted the middle of the stack at 5000 K, held it at 3200 K for 4.5 ps, cooled it to 1400 K in 9 ps and then to 100 K, and relaxed it. r²SCAN at 500 eV (PAW, Γ point, dipole correction) then relaxed it for up to 12 steps, towards 0.12 eV/Å. Atoms tagged 0 stayed where the potentials put them, and those tagged 2 moved as one body. The undoped stacks' and crystalline oxides' values were calculated beforehand in the DFT code, with the same PAW files. A threshold shift is the vacuum step of a blank, which is the same stack with a layer of HfO₂, less this stack's. In trials with C alone, no chain of bonds joined the silica to the hafnia in 12 of 16 cells. The shift of such a cell is that of two separate faces with the oxide between them, and not of a bonded gate stack. About half of the carbon was free CO₂.", "check_against_measurements": "This method missed its check: for six elements, differences between mean shifts were 0.32 V off, where 0.25 was allowed and predicting no change gives 0.44. That supports a large change's direction, and not its size. The other quantities are unchecked.", "limits": "There is no silicon channel, gate metal or fixed charge, and the layer was put at the interface by hand. The potentials have no explicit long-range electrostatics. PET-MAD's energies favour large dipoles more than r²SCAN's do, so it probably exaggerates differences between layers. The slab's free faces can set its gap. The melt's height is fixed by an assumed volume for each oxide, which the added thickness mostly repeats.", "note": "This is one small glass. Its step scatters from glass to glass by 0.6 to 1.2 V, depending on the layer, so only the mean of many is a prediction. A state's shares are as the DFT code divides it among the atoms, and another division would give other shares.", "zero_of_the_shifts": "The blank only adds HfO₂ to HfO₂, which should shift nothing, yet its vacuum step lies 0.26 ± 0.05 V from that of the stack with no layer, for an unknown cause. So the zero of these shifts is unsure by about that much, and those from the blank were mostly more negative than the measured ones.", "threshold_shift_of_all_cells_V": {"mean": -0.28, "standard_error": 0.088, "cells": 122, "mean_from_the_stack_with_no_layer": -0.017}, "r2SCAN": {"vacuum_step_hafnia_less_silica_eV": -0.88, "slab_gap_eV": 3.688, "highest_filled_state_shares": {"O": 0.96, "Si": 0.0, "Hf": 0.04, "C": 0.0, "Ta": 0.0}, "lowest_empty_state_shares": {"O": 0.36, "Si": 0.02, "Hf": 0.06, "C": 0.03, "Ta": 0.53}, "threshold_shift_V": -0.489, "largest_force_left_eV_per_angstrom": 0.137, "dopants": {"C": {"effective_coordination_number": 2.25, "oxygen_bond_angstrom": 1.191, "share_of_its_oxygens_on_Si": 0.0, "share_of_its_oxygens_on_Hf": 0.44}, "Ta": {"effective_coordination_number": 5.62, "oxygen_bond_angstrom": 1.975, "share_of_its_oxygens_on_Si": 0.18, "share_of_its_oxygens_on_Hf": 0.68}}, "Si_O_Si_bridges": 46, "oxygens_on_one_Si": 4, "O_O_bonds": 0}, "structure_from_the_learned_potentials": {"cell_angstrom": [10.5, 10.5, 30.0], "elements": "O O Si O O O O Si Si O O Si O O O Si O O Si Si Si O O Si O O O Si O O Si Si O O O O O Si Si O O O Si Si O O Si O O Si O O O O O O O O O Si O Si Si O O O O Si Si O O Si Hf O O O Hf Hf O O O Hf O Hf O Hf Hf O O Hf Hf O O O O Hf O O O O Hf Hf O Hf Hf O O O O O O O O O Hf Hf Hf Hf O O O O O Hf O O Hf O O O O Hf O O O Hf Hf O O O Hf O O O C O O Ta O O O O O C C C O O O Ta O O O O O O O Ta Ta O", "tags": "10001011101011000110110111110011001110110101000100010101111001010000100011221212111121222222212221121212211211221112122212211111111212221122122111111111111111111111111111", "positions_angstrom": [[9.698, 2.78, 10.592], [0.514, 7.755, 8.046], [7.578, 5.099, 6.084], [5.448, 2.96, 7.438], [9.875, 0.355, 11.431], [6.96, 9.418, 5.867], [8.749, 9.123, 13.041], [9.117, 3.422, 11.999], [2.681, 0.515, 9.543], [1.35, 4.02, 5.5], [1.03, 3.55, 19.056], [0.034, 3.964, 6.484], [1.286, 1.285, 9.84], [4.914, 7.994, 11.816], [3.249, 5.728, 5.73], [6.077, 6.374, 8.338], [7.47, 6.648, 5.51], [9.886, 5.857, 9.7], [10.179, 1.291, 10.117], [3.808, 7.034, 6.494], [6.779, 1.631, 12.253], [7.51, 3.066, 12.02], [5.039, 7.69, 5.665], [8.242, 8.419, 11.68], [1.038, 6.209, 11.781], [7.6, 9.287, 10.455], [6.375, 0.978, 10.812], [4.421, 4.424, 11.33], [6.71, 7.757, 7.771], [0.316, 5.029, 7.676], [6.466, 10.242, 9.726], [4.027, 8.965, 10.824], [4.504, 6.445, 7.868], [2.979, 3.756, 7.571], [7.28, 7.224, 12.18], [3.333, 10.46, 10.962], [9.172, 5.047, 12.033], [4.164, 3.02, 8.395], [10.0, 6.181, 11.264], [10.328, 0.454, 14.162], [4.05, 3.232, 5.247], [2.008, 6.043, 9.32], [5.555, 2.891, 5.832], [9.299, 0.133, 12.961], [9.461, 0.794, 8.678], [3.743, 1.508, 8.804], [9.966, 0.881, 7.149], [5.117, 9.321, 9.658], [0.534, 10.145, 6.836], [2.902, 4.169, 5.98], [2.411, 9.718, 8.575], [6.126, 6.432, 9.926], [6.595, 4.036, 5.32], [5.454, 1.619, 13.212], [0.008, 2.388, 6.872], [9.595, 7.724, 11.213], [5.701, 5.175, 12.037], [3.504, 5.72, 11.323], [2.664, 8.099, 10.7], [0.559, 6.25, 8.687], [9.084, 4.483, 5.918], [5.92, 6.716, 11.507], [1.488, 8.949, 7.49], [4.531, 3.76, 9.853], [8.576, 0.774, 6.338], [6.12, 1.372, 5.657], [6.996, 5.216, 7.62], [7.029, 0.372, 6.593], [2.282, 6.553, 10.817], [2.605, 8.134, 6.604], [6.599, 0.377, 8.217], [6.583, 7.89, 6.147], [8.094, 3.674, 17.014], [5.549, 1.9, 20.929], [6.473, 5.52, 24.745], [1.554, 0.272, 22.939], [4.256, 3.833, 20.684], [2.665, 9.018, 23.22], [5.901, 3.679, 19.423], [9.331, 3.77, 22.74], [8.518, 3.331, 18.93], [1.732, 5.603, 19.213], [4.511, 3.557, 15.446], [9.768, 3.604, 20.584], [4.031, 2.022, 24.709], [1.584, 8.968, 19.445], [0.079, 0.268, 24.326], [4.084, 0.272, 22.745], [9.28, 2.021, 24.7], [2.668, 2.021, 23.229], [7.915, 5.519, 23.217], [9.278, 5.524, 24.696], [6.475, 9.014, 24.745], [6.598, 5.023, 17.42], [1.222, 2.02, 24.753], [5.33, 0.266, 24.33], [4.082, 3.768, 22.745], [0.392, 0.13, 18.91], [4.55, 0.593, 15.625], [6.801, 3.767, 22.938], [4.259, 7.314, 20.618], [5.328, 7.266, 24.323], [0.441, 7.263, 19.049], [5.329, 3.768, 24.33], [7.917, 2.018, 23.222], [8.18, 5.448, 20.956], [2.867, 5.474, 21.069], [1.552, 3.77, 22.939], [5.662, 7.394, 19.072], [2.868, 9.032, 21.098], [9.329, 7.268, 22.734], [6.801, 0.268, 22.935], [0.247, 1.886, 20.716], [5.389, 9.064, 20.93], [4.806, 3.608, 17.512], [0.076, 3.769, 24.328], [6.856, 9.043, 19.555], [2.665, 5.521, 23.223], [1.221, 5.522, 24.747], [9.333, 0.273, 22.738], [8.129, 7.342, 19.144], [4.079, 7.267, 22.739], [6.474, 2.016, 24.749], [4.186, 0.33, 20.614], [5.424, 5.629, 20.916], [8.164, 2.025, 21.05], [9.611, 0.238, 20.586], [5.68, 0.281, 19.094], [3.379, 2.3, 17.946], [2.914, 7.363, 19.12], [2.822, 0.152, 19.108], [0.076, 7.269, 24.32], [8.136, 9.017, 21.102], [1.548, 7.27, 22.928], [4.031, 9.017, 24.695], [7.915, 9.018, 23.215], [6.788, 5.73, 19.407], [0.209, 5.4, 20.653], [6.799, 7.268, 22.928], [1.223, 9.016, 24.745], [9.563, 7.172, 20.566], [9.28, 9.02, 24.69], [4.03, 5.522, 24.7], [9.066, 2.43, 15.789], [5.456, 10.441, 15.962], [1.586, 8.897, 16.948], [8.111, 0.282, 19.176], [1.615, 1.748, 18.558], [2.627, 8.086, 15.044], [7.882, 0.888, 13.147], [6.533, 2.324, 17.476], [7.5, 4.809, 14.877], [10.019, 2.896, 13.246], [2.106, 8.474, 15.997], [0.502, 4.826, 16.493], [6.736, 5.697, 14.856], [9.788, 4.903, 16.935], [6.326, 9.766, 16.296], [3.68, 4.7, 18.8], [0.222, 2.187, 14.962], [2.248, 1.937, 14.341], [1.444, 5.442, 17.077], [0.753, 4.128, 15.438], [0.969, 1.722, 16.8], [5.979, 6.558, 14.829], [3.739, 3.472, 12.458], [3.04, 2.124, 21.002], [6.859, 1.846, 19.503], [3.959, 2.5, 14.031], [0.156, 8.982, 20.886]]}, "structure_after_r2SCAN": {"cell_angstrom": [10.5, 10.5, 30.0], "elements": "O O Si O O O O Si Si O O Si O O O Si O O Si Si Si O O Si O O O Si O O Si Si O O O O O Si Si O O O Si Si O O Si O O Si O O O O O O O O O Si O Si Si O O O O Si Si O O Si Hf O O O Hf Hf O O O Hf O Hf O Hf Hf O O Hf Hf O O O O Hf O O O O Hf Hf O Hf Hf O O O O O O O O O Hf Hf Hf Hf O O O O O Hf O O Hf O O O O Hf O O O Hf Hf O O O Hf O O O C O O Ta O O O O O C C C O O O Ta O O O O O O O Ta Ta O", "tags": "10001011101011000110110111110011001110110101000100010101111001010000100011221212111121222222212221121212211211221112122212211111111212221122122111111111111111111111111111", "positions_angstrom": [[9.752, 2.855, 10.413], [0.514, 7.755, 8.046], [7.578, 5.099, 6.084], [5.448, 2.96, 7.438], [9.726, 0.427, 11.388], [6.96, 9.418, 5.867], [8.492, 9.252, 12.971], [9.116, 3.428, 11.823], [2.689, 0.51, 9.546], [1.35, 4.02, 5.5], [0.748, 3.895, 18.593], [0.034, 3.964, 6.484], [1.286, 1.245, 9.874], [4.95, 8.035, 11.818], [3.249, 5.728, 5.73], [6.077, 6.374, 8.338], [7.47, 6.648, 5.51], [9.88, 5.985, 9.723], [10.171, 1.315, 10.09], [3.808, 7.034, 6.494], [6.755, 1.695, 12.126], [7.51, 3.08, 11.74], [5.039, 7.69, 5.665], [8.227, 8.394, 11.646], [1.115, 6.16, 11.754], [7.639, 9.157, 10.323], [6.416, 0.86, 10.776], [4.397, 4.464, 11.238], [6.71, 7.757, 7.771], [0.316, 5.029, 7.676], [6.495, 10.156, 9.681], [4.05, 8.972, 10.809], [4.504, 6.445, 7.868], [2.979, 3.756, 7.571], [7.297, 7.152, 12.1], [3.382, 10.476, 10.953], [9.218, 5.038, 11.999], [4.164, 3.02, 8.395], [10.051, 6.207, 11.305], [10.221, 0.413, 14.125], [4.05, 3.232, 5.247], [2.015, 6.052, 9.294], [5.555, 2.891, 5.832], [9.156, 0.226, 12.932], [9.461, 0.794, 8.678], [3.743, 1.508, 8.804], [9.966, 0.881, 7.149], [5.116, 9.276, 9.612], [0.534, 10.145, 6.836], [2.902, 4.169, 5.98], [2.411, 9.718, 8.575], [6.118, 6.399, 9.918], [6.595, 4.036, 5.32], [5.363, 1.814, 12.954], [0.008, 2.388, 6.872], [9.685, 7.757, 11.432], [5.664, 5.138, 12.038], [3.646, 5.866, 11.16], [2.66, 8.143, 10.697], [0.559, 6.25, 8.687], [9.084, 4.483, 5.918], [5.887, 6.696, 11.49], [1.488, 8.949, 7.49], [4.582, 3.794, 9.785], [8.576, 0.774, 6.338], [6.12, 1.372, 5.657], [6.996, 5.216, 7.62], [7.029, 0.372, 6.593], [2.313, 6.589, 10.773], [2.605, 8.134, 6.604], [6.599, 0.377, 8.217], [6.583, 7.89, 6.147], [7.834, 3.808, 16.455], [5.091, 2.104, 20.29], [6.035, 5.706, 24.076], [1.116, 0.458, 22.27], [3.81, 3.992, 19.948], [2.227, 9.205, 22.552], [5.605, 3.909, 18.873], [8.893, 3.956, 22.071], [8.214, 3.609, 18.361], [1.366, 5.92, 18.55], [4.139, 3.739, 15.014], [9.416, 3.946, 19.988], [3.593, 2.208, 24.04], [1.201, 9.206, 18.816], [-0.359, 0.454, 23.657], [3.646, 0.458, 22.076], [8.842, 2.207, 24.031], [2.23, 2.207, 22.561], [7.477, 5.705, 22.548], [8.84, 5.71, 24.027], [6.037, 9.201, 24.076], [6.286, 5.196, 16.842], [0.784, 2.206, 24.084], [4.892, 0.452, 23.661], [3.644, 3.955, 22.077], [0.065, 0.422, 18.393], [4.388, 0.789, 15.331], [6.363, 3.953, 22.269], [3.879, 7.474, 19.949], [4.89, 7.452, 23.654], [0.048, 7.535, 18.378], [4.891, 3.954, 23.662], [7.479, 2.204, 22.554], [7.823, 5.637, 20.314], [2.476, 5.665, 20.383], [1.114, 3.956, 22.271], [5.29, 7.588, 18.42], [2.472, 9.232, 20.449], [8.891, 7.454, 22.065], [6.363, 0.454, 22.267], [-0.129, 2.146, 20.056], [5.01, 9.239, 20.267], [4.511, 3.942, 17.006], [-0.362, 3.955, 23.66], [6.475, 9.228, 18.873], [2.227, 5.707, 22.554], [0.783, 5.708, 24.078], [8.895, 0.459, 22.069], [7.758, 7.544, 18.491], [3.641, 7.453, 22.07], [6.036, 2.202, 24.08], [3.846, 0.473, 19.969], [5.032, 5.81, 20.291], [7.762, 2.198, 20.4], [9.183, 0.457, 19.954], [5.319, 0.468, 18.458], [3.28, 2.74, 18.072], [2.534, 7.65, 18.459], [2.509, 0.331, 18.458], [-0.362, 7.455, 23.652], [7.738, 9.231, 20.428], [1.11, 7.456, 22.26], [3.593, 9.203, 24.026], [7.477, 9.204, 22.546], [6.416, 5.93, 18.806], [-0.158, 5.729, 20.044], [6.361, 7.455, 22.259], [0.785, 9.202, 24.076], [9.174, 7.435, 19.918], [8.842, 9.206, 24.022], [3.592, 5.708, 24.032], [8.942, 2.451, 15.558], [5.297, 10.631, 15.66], [1.217, 9.23, 16.334], [7.745, 0.492, 18.511], [1.327, 2.009, 18.478], [2.175, 8.42, 14.383], [7.778, 1.048, 13.176], [6.235, 2.521, 16.909], [7.291, 4.89, 14.41], [9.949, 2.762, 13.017], [1.693, 8.813, 15.355], [0.222, 5.004, 15.908], [6.563, 5.813, 14.48], [9.502, 5.091, 16.32], [6.153, 9.919, 15.958], [3.464, 5.216, 18.097], [0.145, 2.198, 14.815], [2.087, 1.849, 14.011], [1.136, 5.708, 16.44], [0.525, 4.218, 14.94], [0.972, 2.034, 16.556], [5.857, 6.719, 14.495], [3.457, 3.531, 12.165], [2.481, 2.232, 20.366], [6.462, 2.041, 18.89], [3.745, 2.521, 13.708], [-0.246, 9.209, 20.254]]}, "run_times": ["melt and quench of 2 cells with the learned potential PET-MAD, 64 runs (170 atoms): 2,721 to 7,234 s each on 4 vCPUs (AMD EPYC, Intel Xeon).", "r²SCAN relaxation, 125 runs (170 atoms): 143 to 1,451 s each on 16 vCPUs (AMD EPYC, Intel Xeon).", "HSE06 single point, 4 runs (170 atoms): 526 to 774 s each on 16 vCPUs (AMD EPYC, Intel Xeon)."]}